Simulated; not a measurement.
{"formula": "Mg6RhIn", "space_group": "R-3m", "property": "optical response and colour of a metal", "method": {"name": "r²SCAN", "program": "dft", "known_error": "In our tests on 21 metals, its reflectance near 633 nm missed the measured one by 4 percentage points in the median, but by 19 to 28 in copper, TiN and AuAl₂, and in an earlier test by 38 in VN."}, "notes": ["The spectrum is that of independent particles, without local fields or spin–orbit coupling. The free electrons' damping isn't calculated, but taken as 0.1 eV. The transitions between bands are smeared by 0.1 eV, and their lifetimes, which would smooth peaks and dips, are left out.", "A reflectance is a flat surface's at normal incidence, and the colour is that of its mirror reflection in daylight. They and ε are means over polarisations. The film is free-standing and has that mean ε, and the sunlight is AM1.5G. The sphere is far smaller than the wavelength, and a value for a range is a mean over photon energy.", "The lowest plasmon is taken as the first energy at which ε₁ rises through zero with an ε₂ under 2, or under 5 if that zero is sharp. The strongest peak of energy loss can lie far higher. Over 8 eV ε₁ often grazes zero, so the plasmon can be many eV wide, and another zero could have counted. Its energy hasn't been tested against measurement."], "values": {"unscreened_plasma_energy_of_free_electrons_eV": 5.41, "least_unscreened_plasma_energy_over_polarisations_eV": 4.98, "polarisation_of_plasmon_and_onset": "across c", "lowest_plasmon_eV": 11.89, "interband_onset_eV": null, "reflectance_percent": {"450 nm": 66, "550 nm": 66, "633 nm": 71, "650 nm": 71}, "permittivity_at_633_nm": {"ε1": -16, "ε2": 24}, "interband_ε2": {"0.5 eV": 69, "0.75 eV": 38, "1 eV": 35, "1.25 eV": 33, "1.5 eV": 38, "2 eV": 22, "3 eV": 12, "5 eV": 3.3}, "plasmonic_quality_−ε1/ε2_at_633_nm": 0.64, "colour_CIELAB": {"L*": 86, "a*": 2, "b*": 1, "C*": 2}, "sunlight_absorbed_by_an_opaque_piece_percent": 30, "daylight_through_a_10_nm_film_percent": 20, "width_of_hyperbolic_range_eV": 0.0, "absorption_of_a_small_sphere_in_water_um2_per_um3": {"400 to 700 nm": 13, "700 to 1350 nm": 3.8}, "mean_interband_ε2_from_800_to_2500_nm": 39}, "structure": {"cell": {"a": 4.76, "c": 23.669}, "sites": [["Mg", "6c", 0, 0, 0.1161], ["Mg", "6c", 0, 0, 0.2529], ["Mg", "6c", 0, 0, 0.3696], ["Rh", "3a", 0, 0, 0], ["In", "3b", 0, 0, 0.5]], "relaxed_in": "r²SCAN", "starting_structure": "a calculated one from the Alexandria database"}, "ground_state": {"method": "r²SCAN", "program": "dft", "energy_above_hull_meV_per_atom": 64, "magnetic_order": "none"}, "notes_on_the_results": {"notes": ["The free electrons' plasma energy is 5.41 eV (5.6 across c and 5.0 along c). The plasmon is given for light polarised across c, where the crystal conducts best. With the transitions between bands, the lowest plasmon lies at 11.89 eV, where that polarisation's ε₁ rises through zero and ε₂, with the free electrons' part, is 0.34.", "For light polarised across c, the ε₂ of the transitions between bands is already over 1 at 0.3 eV, the lowest energy that is looked at, so no onset is given. A clear window, in which it stays under 1 just above the plasmon, is looked for only where the plasmon lies under 5 eV.", "The absorption of a small sphere of it in water has no strong, clear peak between 0.5 and 5 eV, but rises to 127 μm² per μm³ by 5 eV. The sphere's plasmon needs ε₁ near −3.5 and a small ε₂.", "From 1.28 eV to 1.37 eV, ε₁ is negative for one polarisation and positive for another. But to count as hyperbolic it has to be larger in size than ε₂ in both, and no such range is 0.05 eV wide. Within that stretch it comes nearest at 1.32 eV, where ε is −7.1 + 38i across c and 1.1 + 35i along c."]}, "run_times": {"this_property": ["r²SCAN single point with independent-particle optics (8 atoms, 500 k-points, 98 bands, k·p interpolation between the k-points): 63 s on 4 vCPUs (AMD EPYC)."]}}